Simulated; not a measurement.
{"formula": "Ba2NiF6", "space_group": "Cmce", "property": "relaxed structure and formation energy", "method": {"name": "r²SCAN+U (U = 2.4 eV on Ni)", "program": "dft", "known_error": "On oxides and halides with a U in our tests, it missed measured formation enthalpies by 0.03 eV per atom and volumes by 1% on average. Its competing phases and elements may have used any of our builds. Put on one zero, their energies agreed within 0.13 meV per atom in nine of ten, but about one magnetic run in fifty ended in another state."}, "notes": ["A learned potential took the relaxation's first steps, and DFT finished it. No distortion of lower symmetry was looked for, except any that an order of spins or orbitals brings, so the crystal may be unstable against one.", "The hull is built from a list of measured and predicted phases of these elements, in the same method. Most of those were relaxed by a learned potential and then loosely by DFT, which in a few left the potential's cell as it was.", "The energies of the metals with a U, and of O₂, F₂ and Cl₂, each have a shift that is fitted to measured formation enthalpies.", "In our tests on fluorides of Cr and Co, the method favoured the metal's higher valence by about 0.2 eV per metal atom, which bears on the energy above the hull.", "A label such as F1 counts that element's sites, in the structure's order.", "The formation energy is relative to bcc Ba, Ni's fitted energy and F₂'s fitted energy.", "In our tests on five chlorides and bromides, the gap in r²SCAN with a U was up to 1.5 eV too narrow. We have tested no fluoride, whose gap may be several eV too narrow.", "r²SCAN+U can choose the wrong magnetic order, or give one to a crystal that really has none."], "caution": "Some of these results are doubtful; see the notes after them.", "structure": {"cell": {"a": 17.427, "b": 6.036, "c": 6.033}, "sites": [["Ba", "8d", 0.3405, 0, 0], ["Ni", "4a", 0, 0, 0], ["F", "8e", 0.25, 0.2463, 0.25], ["F", "16g", 0.0765, 0.1644, 0.8353]], "relaxed_in": "r²SCAN+U (U = 2.4 eV on Ni)", "before_relaxation": {"source": "a calculated one from the Open Quantum Materials Database", "space_group": "Cmce", "cell": {"a": 16.921, "b": 6.005, "c": 6.002}, "sites": [["Ba", "8d", 0.3409, 0, 0], ["Ni", "4a", 0, 0, 0], ["F", "8e", 0.25, 0.2459, 0.25], ["F", "16g", 0.0773, 0.166, 0.8337]]}}, "values": {"formation_energy_eV_per_atom": -3.475, "energy_above_hull_meV_per_atom": 113, "band_gap_eV": 3.39, "gap_is_direct": false, "least_direct_gap_eV": 3.76, "density_g_per_cm3": 4.68, "volume_Å3_per_atom": 17.63, "magnetic_order": "ferromagnetic", "kind_of_order_is_decided_in_this_method": false, "net_moment_μB_per_formula_unit": 2.0, "dimensions_of_bonding": 3, "is_polar": false, "nearest_neighbours_Å": {"Ni–F": 1.94, "Ba–F": 2.64}, "neighbours": {"Ba": "8 F (2 at 2.64, 2 at 2.67 and 4 at 2.68 Å)", "Ni": "4 F at 1.94 Å [NiF₄ square]", "F1": "4 Ba (2 at 2.64 and 2 at 2.67 Å)", "F2": "1 Ni at 1.94 Å and 2 Ba at 2.68 Å"}, "lowest_mixture_of_other_formulas": [{"formula": "Ba6Ni7F26", "space_group": "Immm", "share_of_atoms": 0.619, "formation_energy_eV_per_atom": -3.204, "structure_is_by_analogy": true}, {"formula": "BaF2", "space_group": "Fm-3m", "share_of_atoms": 0.381, "formation_energy_eV_per_atom": -4.197, "structure_is_from": "the Materials Project"}], "energy_above_that_mixture_meV_per_atom": 107}, "notes_on_the_results": {"notes": ["Through its 8 F, Ba shares edges with 8 Ba, and corners with 4 Ni. Through its 4 F, Ni shares corners with 8 Ba.", "The crystal lies 113 meV per atom above another structure of this formula, one from our own calculations in space group P-3m1. That structure has a formation energy of −3.588 eV per atom and 14.3 Å³ per atom, and is listed with 9 atoms in its primitive cell. On its own mesh of k-points, that structure's gap is 5.4 eV in r²SCAN+U (a full calculation may find another magnetic order, and a gap that differs by about 1 eV).", "Another structure of this formula, one from the Materials Project in space group I4/mmm, lies 107 meV per atom below the crystal.", "The relaxed crystal is itself among the listed phases, one built by analogy with a form of Ba₂PdF₆.", "The magnetic order is undecided, since the lowest states are too close to rank with confidence.", "Occupations of the d shells' natural orbitals, out of 1 for each spin, with U = 2.4 eV on Ni: Ni, majority 1.00 × 4, 0.99 and minority 1.00 × 3, 0.15, 0.04.", "The electrons with a U may settle in several states, and this is the lowest that a search found in this cell.", "The band gap runs from the top of the valence bands at the zone-boundary point k = (1, 0, 0) in the majority spin to the bottom of the conduction bands at Γ in the other. The least direct gap within one spin lies at Γ. Here k is in the reciprocal axes of the conventional cell."]}, "run_times": {"relaxation_and_ground_state": ["The learned potential PET-OMat, first guess at the structure, which DFT may not use (18 atoms): 8 s on 4 vCPUs (Intel Xeon).", "r²SCAN+U single point, 15 runs (18 atoms): from 6 s (36 k-points, light settings) to 21 s (36 k-points, spin-polarised) on 4 vCPUs (AMD EPYC), summing to 2.9 min.", "r²SCAN+U single point, 10 runs (spin-polarised): from 9 s (36 atoms, 18 k-points, light settings) to 37 s (36 atoms, 72 k-points) on 16 vCPUs, summing to 3.4 min.", "r²SCAN+U search for the lowest filling of the orbitals, 2 runs (18 atoms, 15 k-points, spin-polarised, light settings): 10 s to 4.2 min each on 4 vCPUs (AMD EPYC).", "r²SCAN+U relaxation, 2 runs (18 atoms, 36 k-points): 12 s (spin-polarised, 5 steps) and 12 s (6 steps) on 16 vCPUs (AMD EPYC).", "r²SCAN+U single point with band energies, 2 runs (18 atoms, 144 k-points, spin-polarised): 13 s (bands at 8 k-points) and 26 s (bands at 64 k-points) on 16 vCPUs.", "Together these used 1.7 vCPU-hours."]}}